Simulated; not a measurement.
{"formula": "MgSbF6", "space_group": "R-3", "property": "phonon spectrum", "method": {"name": "harmonic phonons by finite displacements in r²SCAN", "program": "The DFT code for the forces and phonopy 4.13 for the interpolation, with our own scripts for the force constants and sums", "known_error": "In our tests of r²SCAN on magnetic insulators, mostly with a U, the highest optical frequency at Γ, without any longitudinal shift, was typically 1% from the measured one and at worst 35% (17 crystals), and the entropy, which lacks the spins' part, up to 22% too low (4)."}, "notes": ["The force constants are from frozen waves at 8 distinct wavevectors, on a superlattice that is at least 10 Å across.", "Its magnetic state has less symmetry than its space group, as has any distortion that comes with it, which can split modes, and where it makes two kinds of one named point, the softer is listed.", "The sums over the modes are given whether or not the crystal survives to each temperature, and leave out anharmonicity, thermal expansion and the spins' part.", "An instability between the calculated wavevectors could be missed, as could a weak one to a uniform strain.", "The Debye temperature is that of a Debye spectrum with the same mean frequency, and can lie far from the usual one, which rests on the sound waves.", "The dispersion's lines are in the reciprocal axes of the conventional cell, and run from Γ up to the wave that doubles the primitive cell. A point with * is interpolated, which is least sure for the lowest branches, and can make a real mode imaginary. The moments make some equivalent directions unlike. Each line is only one of those, and its indices don't say which. Without the LO–TO splitting, its longitudinal modes may be too low at ζ = 0, and any interpolated point is less sure.", "Wavevectors q are in the reciprocal axes of the conventional cell.", "The values leave out spin–orbit coupling.", "The remaining notes are on the crystal's structure and ground state.", "r²SCAN can choose the wrong magnetic order, or give one to a crystal that really has none."], "caution": "Some of these results are doubtful; see the notes after them.", "structure": {"cell": {"a": 5.231, "c": 14.037}, "sites": [["Mg", "3a", 0, 0, 0], ["Sb", "3b", 0, 0, 0.5], ["F", "18f", 0.0051, 0.3812, 0.749]], "relaxed_in": "r²SCAN", "starting_structure": "a calculated one from the Materials Project"}, "values": {"has_imaginary_modes": false, "highest_frequency_cm-1": 562, "optical_frequencies_at_gamma_cm-1": [113, 114, 123, 124, 127, 180, 181, 191, 194, 234, 254, 254, 357, 358, 369, 406, 407, 412, 435, 435, 562], "frequencies_at_zone_boundary_cm-1": {"q = (0, 1/2, 1)": [48, 52, 60, 107, 117, 135, 140, 144, 148, 166, 168, 189, 199, 221, 260, 378, 381, 395, 416, 418, 436, 444, 454, 525], "q = (1/2, 0, 1/2)": [49, 74, 93, 99, 122, 123, 129, 154, 181, 187, 197, 210, 225, 226, 251, 338, 347, 374, 380, 383, 468, 471, 490, 531], "q = (0, 0, 3/2)": [70, 70, 81, 109, 109, 146, 147, 148, 155, 197, 197, 200, 226, 226, 255, 345, 345, 371, 371, 376, 470, 470, 480, 548]}, "dispersion_cm-1": {"(ζ, 0, 0)": {"ζ = 0": [0, 0, 0, 113, 114, 123, 124, 127, 180, 181, 191, 194, 234, 254, 255, 357, 358, 369, 406, 407, 412, 435, 435, 562], "ζ = 3/8*": [59, 76, 80, 96, 116, 126, 137, 148, 162, 167, 210, 217, 221, 228, 249, 348, 355, 370, 387, 394, 452, 459, 479, 540], "ζ = 3/4*": [53, 76, 80, 105, 115, 130, 132, 151, 163, 173, 195, 199, 221, 239, 245, 340, 360, 374, 393, 415, 423, 471, 481, 542], "ζ = 9/8*": [59, 70, 84, 102, 116, 123, 138, 142, 166, 179, 192, 203, 227, 241, 245, 346, 360, 368, 384, 386, 447, 460, 473, 550], "ζ = 3/2": [48, 52, 59, 108, 117, 136, 140, 145, 146, 167, 168, 189, 200, 221, 261, 378, 381, 396, 408, 416, 418, 436, 453, 525]}, "(ζ, ζ, 0)": {"ζ = 0": [0, 0, 0, 113, 114, 123, 124, 127, 180, 181, 191, 194, 234, 254, 255, 357, 358, 369, 406, 407, 412, 435, 435, 562], "ζ = 1/6*": [52, 64, 78, 100, 112, 124, 136, 146, 157, 172, 204, 222, 224, 238, 248, 345, 360, 377, 381, 411, 422, 461, 466, 548], "ζ = 1/4*": [63, 69, 91, 98, 115, 130, 131, 152, 157, 170, 207, 216, 218, 234, 238, 340, 362, 374, 391, 418, 429, 468, 486, 532], "ζ = 1/3*": [59, 77, 83, 100, 115, 122, 138, 147, 158, 169, 192, 202, 220, 226, 238, 352, 368, 382, 396, 424, 439, 465, 476, 526], "ζ = 1/2": [48, 52, 60, 107, 117, 135, 140, 144, 148, 166, 168, 189, 199, 221, 260, 378, 381, 395, 416, 418, 436, 444, 454, 525]}, "(0, 0, ζ)": {"ζ = 0": [0, 0, 0, 113, 114, 123, 124, 127, 180, 181, 191, 194, 234, 254, 255, 357, 358, 369, 406, 407, 412, 435, 435, 562], "ζ = 3/8*": [31, 31, 45, 112, 113, 122, 126, 126, 179, 182, 182, 212, 229, 251, 252, 356, 356, 371, 396, 396, 420, 445, 445, 561], "ζ = 3/4*": [55, 55, 79, 110, 111, 118, 132, 132, 170, 186, 187, 216, 233, 243, 244, 352, 352, 375, 382, 382, 443, 458, 459, 558], "ζ = 9/8*": [67, 68, 84, 109, 110, 133, 141, 142, 163, 193, 193, 204, 232, 233, 249, 347, 348, 373, 373, 376, 467, 467, 468, 552], "ζ = 3/2": [70, 70, 81, 109, 109, 146, 147, 148, 155, 197, 197, 200, 226, 226, 255, 345, 345, 371, 371, 376, 470, 470, 480, 548]}}, "density_of_states": {"bin_width_cm-1": 40, "percent_of_modes": [0, 10, 11, 15, 12, 11, 4, 0, 5, 12, 6, 9, 1, 4, 0]}, "mean_frequency_cm-1": 252, "mean_frequency_by_element_cm-1": {"Mg": 328, "Sb": 187, "F": 251}, "debye_temperature_of_the_mean_frequency_K": 484, "widest_gap_cm-1": 77, "branch_groups": [{"branches": 15, "range_cm-1": [0, 261], "kinetic_energy_percent": {"F": 81, "Sb": 15}}, {"branches": 8, "range_cm-1": [338, 502], "kinetic_energy_percent": {"F": 62, "Mg": 29}}, {"branches": 1, "range_cm-1": [525, 562], "kinetic_energy_percent": {"F": 91}}], "zero_point_energy_meV_per_atom": 46.9, "vibrational_free_energy_meV_per_atom": {"50 K": 47, "100 K": 44, "200 K": 30, "298 K": 6, "600 K": -105, "1000 K": -310}, "vibrational_entropy_J_per_K_mol_atoms": {"50 K": 2.5, "100 K": 8.1, "200 K": 18.6, "298 K": 26.7, "600 K": 42.8, "1000 K": 55.2}, "isochoric_heat_capacity_J_per_K_mol_atoms": {"50 K": 5.1, "100 K": 11.5, "200 K": 18.6, "298 K": 21.5, "600 K": 24.0, "1000 K": 24.6}, "isochoric_specific_heat_at_298_K_J_per_g_K": 0.662, "mean_on_site_force_constant_N_per_m": {"Mg": 170, "Sb": 405, "F": 93}, "rms_displacement_along_one_axis_at_298_K_Å": {"Mg": 0.095, "Sb": 0.09, "F": 0.137}, "rms_displacement_along_one_axis_at_0_K_Å": {"Mg": 0.053, "Sb": 0.037, "F": 0.072}, "rms_displacement_by_axis_at_298_K_Å": {"Mg": {"c": 0.092, "perpendicular to c": 0.096}, "Sb": {"c": 0.084, "perpendicular to c": 0.093}, "F": {"c": 0.141, "perpendicular to c": 0.135}}}, "ground_state": {"method": "r²SCAN", "program": "dft", "energy_above_hull_meV_per_atom": 132, "magnetic_order": "antiferromagnetic"}, "notes_on_the_results": {"notes": ["No Born charges could be had, so the LO–TO splitting is left out near Γ, and the top of each band of modes may be too low. So may the highest frequency, and any gap between the bands may be too wide or not be real.", "The zone's boundary is listed only where a wave doubles the cell. The softest mode there has 55% of its kinetic energy on Sb and 35% on F. F moves furthest.", "The forces are those of its calculated antiferromagnetic order at 0 K.", "The remaining notes are on the crystal's structure and ground state.", "In r²SCAN, a gap as narrow as this crystal's is often half the real one, or less.", "By the formula's charges, its Sb has a partly filled s shell, so in the real crystal those ions may split into two valences, and have no moments. In our tests the lowest forms of BaBiO₃, SrBiO₃ and BiO₂ had two Bi sites and no moments."]}, "run_times": {"this_property": ["r²SCAN single point, 124 runs (spin-polarised): from 36 s (16 atoms, 256 k-points) to 3.5 min (32 atoms, 128 k-points) on 16 vCPUs (Intel Xeon), summing to 3.2 h.", "PBEsol single point (16 atoms, 48 k-points, spin-polarised): 18 s on 4 vCPUs (Intel Xeon).", "PBEsol single point (16 atoms, 392 k-points, spin-polarised): 25 s on 16 vCPUs (Intel Xeon).", "PBEsol relaxation (16 atoms, 168 k-points, spin-polarised, 7 steps): 46 s on 16 vCPUs (Intel Xeon).", "PBEsol single point with band energies, 2 runs (16 atoms, 392 k-points, spin-polarised): 27 s (bands at 29 k-points) and 51 s (bands at 454 k-points) on 16 vCPUs (Intel Xeon).", "phonopy, phonon spectrum and thermal properties from given force constants (8 atoms): 2 s on 4 vCPUs (AMD EPYC).", "phonopy, phonon density of states from given force constants (8 atoms): 2 s on 4 vCPUs (AMD EPYC).", "phonopy, phonon dispersion from given force constants (8 atoms): 2 s on 4 vCPUs (AMD EPYC).", "Together these used 51 vCPU-hours."]}}